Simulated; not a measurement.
{"formula": "Zr3CuZn8", "space_group": "R3m", "property": "electric field gradients and quadrupole couplings", "method": {"name": "r²SCAN", "program": "dft", "known_error": "In our tests on 74 crystals, none a known magnet or with a U, 83 quadrupole couplings lay typically 10% from the measured ones, but small ones can be far off, and in four salts with nearly degenerate d orbitals Fe's Mössbauer splittings were mostly 1.6 to 3 times too large."}, "notes": ["The gradients are for atoms at rest. Vzz is the tensor's principal value of largest size. A coupling is the size of eQVzz/h, for the isotope's tabulated quadrupole moment Q (Stone, IAEA, INDC(NDS)-0833, 2021). A site's number counts its element's sites in the structure's order.", "The gradients are those of the magnetic state, whose order, uneven filling of the orbitals or slight distortion can give a site a gradient or an asymmetry that the structure's symmetry forbids. Where it makes a site's atoms differ, the largest is given. An NQR line leaves out the hyperfine field of that order, which would split it.", "The remaining notes are on the crystal's structure and ground state.", "r²SCAN can give a metal moments that are too large, or that the real one lacks, and can choose the wrong order."], "caution": "Some of these results are doubtful; see the notes after them.", "structure": {"cell": {"a": 5.112, "c": 25.169}, "sites": [["Zr", "3a", 0, 0, 0], ["Zr", "3a", 0, 0, 0.1276], ["Zr", "3a", 0, 0, 0.5061], ["Cu", "3a", 0, 0, 0.6294], ["Zn", "3a", 0, 0, 0.3152], ["Zn", "3a", 0, 0, 0.8149], ["Zn", "9b", 0.1662, 0.8338, 0.3976], ["Zn", "9b", 0.1662, 0.8338, 0.8989]], "relaxed_in": "r²SCAN", "starting_structure": "a calculated one from the Alexandria database"}, "values": {"sites": {"Zr1": {"Vzz_1e21_V_per_m2": -5.2, "asymmetry": 0.0, "isotope": "91Zr", "quadrupole_coupling_size_MHz": 22.1, "highest_NQR_line_MHz": 6.64}, "Zr2": {"Vzz_1e21_V_per_m2": -1.21, "asymmetry": 0.0, "isotope": "91Zr", "quadrupole_coupling_size_MHz": 5.14, "highest_NQR_line_MHz": 1.54}, "Zr3": {"Vzz_1e21_V_per_m2": 5.35, "asymmetry": 0.0, "isotope": "91Zr", "quadrupole_coupling_size_MHz": 22.8, "highest_NQR_line_MHz": 6.83}, "Cu": {"Vzz_1e21_V_per_m2": -0.11, "asymmetry": 0.0, "Vzz_axis": "along c (towards a neighbouring Zr)", "isotope": "63Cu", "quadrupole_coupling_size_MHz": 0.611, "highest_NQR_line_MHz": 0.305}, "Zn1": {"Vzz_1e21_V_per_m2": -1.41, "asymmetry": 0.0, "isotope": "67Zn", "quadrupole_coupling_size_MHz": 4.17, "highest_NQR_line_MHz": 1.25}, "Zn2": {"Vzz_1e21_V_per_m2": 4.2, "asymmetry": 0.0, "isotope": "67Zn", "quadrupole_coupling_size_MHz": 12.4, "highest_NQR_line_MHz": 3.72}, "Zn3": {"Vzz_1e21_V_per_m2": -3.17, "asymmetry": 0.72, "isotope": "67Zn", "quadrupole_coupling_size_MHz": 9.36, "highest_NQR_line_MHz": 2.6}, "Zn4": {"Vzz_1e21_V_per_m2": -3.33, "asymmetry": 0.13, "isotope": "67Zn", "quadrupole_coupling_size_MHz": 9.81, "highest_NQR_line_MHz": 2.93}}}, "ground_state": {"method": "r²SCAN", "program": "dft", "energy_above_hull_meV_per_atom": 84, "magnetic_order": "ferromagnetic"}, "notes_on_the_results": {"notes": ["At Cu, a coarser mesh of k-points changes the gradient by 8%.", "By Löwdin's projections, Cu's d orbitals hold 9.77 electrons, and dxy + dx²−y² − (dxz + dyz)/2 − dz² is 0.00, with z along the axis of Vzz. These counts move charge from anions to cations, so they compare only between sites with like neighbours, and to about 0.03 electron. A positive imbalance makes Vzz more positive, but uneven p orbitals, which aren't counted, often outweigh it.", "At Zr1, Zr2, Zr3, Zn1, Zn2, Zn3 and Zn4, a coarser mesh of k-points may change the gradient by up to a quarter, or by 0.04 × 10²¹ V/m² where it is small."]}, "run_times": {"this_property": ["r²SCAN single point with electric field gradients, 2 runs (12 atoms, spin-polarised): 38 s (500 k-points) and 83 s (1,323 k-points) on 16 vCPUs (AMD EPYC).", "r²SCAN single point (12 atoms, 512 k-points, spin-polarised): 2.1 min on 16 vCPUs (Intel Xeon).", "Together these used 66 vCPU-minutes."]}}